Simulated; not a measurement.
{"formula": "Ca3IrAl3Si2", "space_group": "P-62m", "property": "Mössbauer parameters", "of": {"nucleus": "193Ir"}, "method": {"name": "r²SCAN", "program": "dft", "known_error": "These runs use's own PAW data, which differ from the ground state's."}, "notes": ["Spin–orbit coupling is left out, which can move the gradients at and beside Ir. In our tests it moved some heavy elements' by next to nothing, and Bi's in Bi₂Se₃ by over half."], "values": {"sites": {"Ir": {"isomer_shift_mm_per_s": 0.65, "quadrupole_splitting_mm_per_s": -2.56, "Vzz_1e21_V_per_m2": -16.6, "asymmetry": 0, "Vzz_axis": "along c"}}}, "structure": {"cell": {"a": 6.87, "c": 4.355}, "sites": [["Ca", "3f", 0.4238, 0, 0], ["Ir", "1a", 0, 0, 0], ["Al", "3g", 0.7698, 0, 0.5], ["Si", "2d", "1/3", "2/3", 0.5]], "relaxed_in": "r²SCAN", "starting_structure": "a calculated one from the Alexandria database"}, "ground_state": {"method": "r²SCAN", "program": "dft", "energy_above_hull_meV_per_atom": 90, "magnetic_order": "none"}, "notes_on_the_results": {"notes": ["The parameters are for atoms at rest. Velocities are for the γ ray of 73 keV. The splitting has the sign of eQVzz, for the ground level's tabulated quadrupole moment Q of +751 mb (Stone, IAEA, INDC(NDS)-0833, 2021).", "By Löwdin's projections in the DFT code, Ir's d orbitals hold 8.22 electrons, and dxy + dx²−y² − (dxz + dyz)/2 − dz² is +0.14, with z along the axis of Vzz. These counts move charge from anions to cations, so they compare only between sites with like neighbours, and to about 0.03 electron. A positive imbalance makes Vzz more positive, but uneven p orbitals, which aren't counted, often outweigh it.", "The isomer shift is against Ir metal, from the density at the nucleus by a straight line that is fitted to the measured shifts of 7 sites. So few sites make the known error itself unsure, and five of them are complex ions, which we calculated in salts of our own choice."]}, "run_times": {"this_property": ["r²SCAN single point with electric field gradients (9 atoms, 2,736 k-points): 1.7 min on 4 vCPUs (Intel Xeon).", "r²SCAN single point with electric field gradients on a coarser k-mesh as a check (9 atoms, 1,500 k-points): 25 s on 4 vCPUs (Intel Xeon).", "r²SCAN single point (9 atoms, 588 k-points): 25 s on 4 vCPUs (Intel Xeon).", "Together these used 10 vCPU-minutes."]}}